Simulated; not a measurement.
{"formula": "Cu2MgSiS4", "space_group": "I-42m", "property": "electric field gradients and quadrupole couplings", "method": {"name": "r²SCAN", "program": "dft", "known_error": "In our tests on 74 crystals, 83 quadrupole couplings of various elements lay typically 10% from the measured ones, and within 25% four times in five, though small ones can be far off."}, "notes": ["The gradients are for atoms at rest. Vzz is the tensor's principal value of largest size. A coupling is the size of eQVzz/h, for the isotope's tabulated quadrupole moment Q (Stone, IAEA, INDC(NDS)-0833, 2021).", "The remaining notes are on the crystal's structure and ground state.", "r²SCAN puts Cu's and Ag's filled d levels too high, so such a compound's gap is typically 0.6 to 1.1 eV too narrow, and can close."], "values": {"sites": {"Cu": {"Vzz_1e21_V_per_m2": -0.83, "asymmetry": 0.0, "Vzz_axis": "along c", "isotope": "63Cu", "quadrupole_coupling_size_MHz": 4.4, "highest_NQR_line_MHz": 2.2}, "Mg": {"Vzz_1e21_V_per_m2": 1.36, "asymmetry": 0.0, "isotope": "25Mg", "quadrupole_coupling_size_MHz": 6.55, "highest_NQR_line_MHz": 1.97}, "Si": {"Vzz_1e21_V_per_m2": -0.021, "asymmetry": 0.0}, "S": {"Vzz_1e21_V_per_m2": 10.1, "asymmetry": 0.16, "isotope": "33S", "quadrupole_coupling_size_MHz": 17.0, "highest_NQR_line_MHz": 8.53}}}, "structure": {"cell": {"a": 5.391, "c": 10.228}, "sites": [["Cu", "4d", 0, 0.5, 0.25], ["Mg", "2a", 0, 0, 0], ["Si", "2b", 0, 0, 0.5], ["S", "8i", 0.2249, 0.2249, 0.3742]], "relaxed_in": "r²SCAN", "starting_structure": "a calculated one from the Open Quantum Materials Database"}, "ground_state": {"method": "r²SCAN", "program": "dft", "energy_above_hull_meV_per_atom": 3, "magnetic_order": "none"}, "notes_on_the_results": {"notes": ["By Löwdin's projections, Cu's d orbitals hold 9.83 electrons, and dxy + dx²−y² − (dxz + dyz)/2 − dz² is −0.02, with z along the axis of Vzz. These counts move charge from anions to cations, so they compare only between sites with like neighbours, and to about 0.03 electron. A positive imbalance makes Vzz more positive, but uneven p orbitals, which aren't counted, often outweigh it."]}, "run_times": {"this_property": ["r²SCAN single point with electric field gradients (8 atoms, 245 k-points): 7 s on 4 vCPUs (AMD EPYC).", "r²SCAN single point (8 atoms, 245 k-points): 11 s on 4 vCPUs (AMD EPYC).", "Together these used 72 vCPU-seconds."]}}